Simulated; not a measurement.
{"formula": "BaLaSn3", "space_group": "Cmcm", "property": "orbital make-up of the electronic states", "method": {"name": "r²SCAN, with Löwdin's projections of the states", "program": "our DFT code", "known_error": "In our tests on 61 crystals, our DFT code and VASP agreed within 0.05 eV on a centre and 1 point on a share nine times in ten, but another choice of orbitals often changes a share by 10 to 60% of itself, and typically moves a centre by 0.1 eV, or by 0.3 for an early metal's d and 0.7 for a metal's p."}, "notes": ["Our DFT code projects the states on free atoms' orbitals, made orthogonal by Löwdin's method, and our own script averages over energy, so counts and shares are approximate.", "A shell's centre is the mean energy of the middle 80% of its filled states, over all its element's atoms, and its marks are the means around their 10% and 90% points. Its count includes its share of the bonds, so a formally empty shell has one too.", "Energies are from the Fermi level, and states are counted down to −12 eV, or −17 for Ba 5p, La 5d, Sn 5s and Sn 5p. A shell may have gaps between its marks, so its centre is a mean and needn't be a level. Weight in a distant band can pull a mark far out, and the centre too.", "Densities of states are of both spins, and are converged to about 5%, except beside narrow peaks and in dips. Those at the Fermi level are averaged over about 0.1 eV, so beside a steep edge they take in its tail.", "The rest of the states lies in shells that aren't named, such as most elements' outer s, or in no orbital, as between the atoms. Most metals' empty p shells aren't projected on, so their neighbours' counts and shares take in part of that weight.", "The empty d shell of Ba is projected on for the shares, and not for the counts.", "The d shells of Ba and La are wide enough to take in part of the neighbours' states, so their weight in the filled states and at the Fermi level can be too high.", "The f shell of La is empty in the free atom, so its count is mixed in from other states, and its weight in the filled states and at the Fermi level depends much on the projection.", "These states are calculated without spin–orbit coupling, which would split Ba 5p and Sn 5p."], "values": {"filled_shells": {"Ba 5p": {"electrons_per_atom": 6.0, "centre_eV": -14.21, "lower_mark_eV": -14.3, "upper_mark_eV": -14.1}, "La 5d": {"electrons_per_atom": 2.1, "centre_eV": -1.88, "lower_mark_eV": -6.4, "upper_mark_eV": -0.4}, "La 4f": {"electrons_per_atom": 0.1, "centre_eV": -1.38, "lower_mark_eV": -4.5, "upper_mark_eV": -0.2}, "Sn 5s": {"electrons_per_atom": 1.5, "centre_eV": -7.39, "lower_mark_eV": -9.2, "upper_mark_eV": -3.5}, "Sn 5p": {"electrons_per_atom": 3.0, "centre_eV": -2.34, "lower_mark_eV": -6.2, "upper_mark_eV": -0.8}}, "states_at_the_fermi_level_per_eV_per_atom": 0.46, "mean_states_per_eV_per_atom_in_ranges_from_the_fermi_level": {"−1.5 to 0 eV": 0.55, "−0.3 to 0 eV": 0.34, "0 to 0.3 eV": 0.66, "0 to 1.5 eV": 0.73}, "shares_at_the_fermi_level_percent": {"Sn 5p": 38, "La 5d": 30, "Ba 5d": 20, "Sn 5s": 4, "La 4f": 4, "the rest": 4}, "states_at_the_fermi_level_per_eV_per_atom_of_its_element": {"Ba 5d": 0.46, "La 5d": 0.7, "La 4f": 0.087, "Sn 5s": 0.029, "Sn 5p": 0.29}}, "structure": {"cell": {"a": 4.985, "b": 30.456, "c": 4.584}, "sites": [["Ba", "4c", 0, 0.0757, 0.25], ["La", "4c", 0, 0.7983, 0.25], ["Sn", "4c", 0, 0.3719, 0.25], ["Sn", "4c", 0, 0.4727, 0.25], ["Sn", "4c", 0, 0.6905, 0.25]], "relaxed_in": "r²SCAN", "starting_structure": "a calculated one from the Alexandria database"}, "ground_state": {"method": "r²SCAN", "program": "our DFT code", "energy_above_hull_meV_per_atom": 57, "magnetic_order": "none"}, "notes_on_the_results": {"notes": ["Within 1.5 eV of the Fermi level the density of states, per eV and atom and averaged over about 0.1 eV, is highest (1.41) at the upper end of that range. Within 1.5 eV of the Fermi level it is lowest (0.31) at −0.25 eV."]}, "run_times": {"this_property": ["Our DFT code, r²SCAN single point with density of states, 2 runs (10 atoms, 392 k-points, 14×14×14 k-mesh for the density of states): 81 to 85 s each on 16 vCPUs (AMD EPYC).", "Of these, the runs added for the analysis of the shells (methods run: r²SCAN) used 23 vCPU-minutes.", "Of these, the runs added for the analysis of the Fermi level (methods run: r²SCAN) used 22 vCPU-minutes.", "A calculation may also rest on runs that weren't added for it."]}}